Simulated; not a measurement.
{"formula": "CaCu2F8", "space_group": "I422", "property": "spin–orbit splittings at the band edges", "method": {"name": "r²SCAN with spin–orbit coupling", "program": "dft", "known_error": "In our tests on 11 semiconductors with no atom heavier than tellurium, r²SCAN's split-off energies were typically 5% under the measured ones (in Carrier and Wei, arXiv:cond-mat/0403409), while its gaps are usually too narrow, and its spin splittings have had only one test against measurement (Sakano et al., arXiv:1205.3005)."}, "notes": ["The bands, and so the gap, were made self-consistent with spin–orbit coupling, with no atom moved.", "Coordinates of k are in the reciprocal axes of the conventional cell.", "The remaining notes are on the crystal's structure and ground state.", "In our tests on oxides and fluorides of Cu or Ag that is beyond divalent, the gap in r²SCAN was typically 45 to 65% narrower than HSE06's, which may itself be too wide."], "values": {"r²SCAN_gap_without_the_coupling_eV": 1.76, "r²SCAN_gap_with_the_coupling_eV": 1.74, "valence_top_at": "zone-boundary point k = (0, 0, 1)", "conduction_bottom_at": "near k = (0.5, 0.49, 0)", "valence_spin_splitting_meV": 0, "valence_spin_splitting_coefficient_α_eV_Å": "under 0.05", "conduction_spin_splitting_meV": 0, "conduction_spin_splitting_coefficient_α_eV_Å": "under 0.05"}, "structure": {"cell": {"a": 5.328, "c": 10.213}, "sites": [["Ca", "2a", 0, 0, 0], ["Cu", "4d", 0, 0.5, 0.25], ["F", "16k", 0.1607, 0.327, 0.8698]], "relaxed_in": "r²SCAN", "starting_structure": "a calculated one from the Open Quantum Materials Database"}, "ground_state": {"method": "r²SCAN", "program": "dft", "energy_above_hull_meV_per_atom": 75, "magnetic_order": "none"}, "notes_on_the_results": {"notes": ["Without the coupling, neither edge is a threefold level that lies clear of the other bands, so no split-off energy is given.", "Spins at the valence edge: the band's two branches lie within 1 meV of each other. Near the zone-boundary point k = (0, 0, 1) they have no splitting that is linear in k, or one with a coefficient under 0.05 eV Å. The fit gives about 0.024, which is too small to be resolved here.", "Spins at the conduction edge: the band's two branches lie within 1 meV of each other. Near the zone-boundary point k = (0.5, 0.5, 0) they have no splitting that is linear in k, or one with a coefficient under 0.05 eV Å.", "The remaining notes are on the crystal's structure and ground state.", "The crystal's relaxation began in space group P1 with 11 atoms in the primitive cell, and ended within 0.03 Å of the higher symmetry of space group I422."]}, "run_times": {"this_property": ["r²SCAN+SOC single point with band energies (11 atoms, 72 k-points, with a search for the band edges over many further k-points): 29 s on 16 vCPUs (AMD EPYC)."]}}